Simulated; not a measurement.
{"formula": "KMn2InCl8", "space_group": "C2/m", "property": "relaxed structure and formation energy", "method": {"name": "r²SCAN+U+rVV10 (U = 1.7 eV on Mn)", "program": "dft", "known_error": "On oxides and halides with a U in our tests, it missed measured formation enthalpies by 0.03 eV per atom and volumes by 2% on average. Its competing phases and elements may have used any of our builds. Put on one zero, their energies agreed within 0.13 meV per atom in nine of ten, but about one magnetic run in fifty ended in another state."}, "notes": ["A learned potential took the relaxation's first steps, and DFT finished it. No distortion of lower symmetry was looked for, except any that an order of spins or orbitals brings, so the crystal may be unstable against one.", "The hull is built from a list of measured and predicted phases of these elements, in the same method. Most of those were relaxed by a learned potential and then loosely by DFT, which in a few left the potential's cell as it was.", "The energies of the metals with a U, and of O₂, F₂ and Cl₂, each have a shift that is fitted to measured formation enthalpies.", "A label such as Cl1 counts that element's sites, in the structure's order.", "The formation energy is relative to bcc K, Mn's fitted energy, fcc In and Cl₂'s fitted energy.", "Our list of phases has no other structure of this formula, so none was compared.", "Its gap is called direct or indirect in the zone of the magnetic cell, which is twice as large as the crystal's primitive cell and folds its bands.", "In our tests on five chlorides and bromides, the gap in r²SCAN with a U was up to 1.5 eV too narrow.", "r²SCAN+U+rVV10 can choose the wrong magnetic order, or give one to a crystal that really has none."], "structure": {"cell": {"a": 9.421, "b": 7.968, "c": 8.599, "beta": 102.66}, "sites": [["K", "2a", 0, 0, 0], ["Mn", "4i", 0.4483, 0, 0.773], ["In", "2c", 0, 0, 0.5], ["Cl", "4i", 0.2682, 0, 0.514], ["Cl", "4i", 0.3249, 0, 0.9896], ["Cl", "8j", 0.0391, 0.2207, 0.7189]], "relaxed_in": "r²SCAN+U+rVV10 (U = 1.7 eV on Mn)", "before_relaxation": {"source": "a calculated one from the Alexandria database", "space_group": "C2/m", "cell": {"a": 9.901, "b": 7.964, "c": 8.835, "beta": 104.18}, "sites": [["K", "2a", 0, 0, 0], ["Mn", "4i", 0.4439, 0, 0.778], ["In", "2c", 0, 0, 0.5], ["Cl", "4i", 0.2591, 0, 0.5309], ["Cl", "4i", 0.3308, 0, 0.9862], ["Cl", "8j", 0.0309, 0.2258, 0.7187]]}}, "values": {"formation_energy_eV_per_atom": -1.59, "energy_above_hull_meV_per_atom": 77, "band_gap_eV": 3.05, "gap_is_direct": true, "least_direct_gap_eV": 3.05, "density_g_per_cm3": 2.89, "volume_Å3_per_atom": 26.24, "magnetic_order": "antiferromagnetic", "kind_of_order_is_decided_in_this_method": true, "net_moment_μB_per_formula_unit": 0.0, "dimensions_of_bonding": 3, "is_polar": false, "nearest_neighbours_Å": {"Mn–Cl": 2.4, "In–Cl": 2.5, "K–Cl": 3.08}, "neighbours": {"K": "6 Cl at 3.08 Å", "Mn": "5 Cl at 2.40 to 2.61 Å", "In": "6 Cl (2 at 2.50 and 4 at 2.54 Å) [InCl₆ octahedron]", "Cl1": "1 Mn at 2.49 Å and 1 In at 2.50 Å (Mn–Cl–In 122°)", "Cl2": "2 Mn at 2.40 and 2.61 Å (99° apart) and 1 K at 3.08 Å", "Cl3": "1 Mn at 2.46 Å, 1 In at 2.54 Å (Mn–Cl–In 140°) and 1 K at 3.08 Å"}, "shortest_distances_of_other_pairs_Å": {"Mn–Mn": 3.81}, "lowest_mixture_of_other_formulas": [{"formula": "KMnCl3", "space_group": "Pnma", "share_of_atoms": 0.417, "formation_energy_eV_per_atom": -1.919, "structure_is_from": "the Materials Project"}, {"formula": "InCl3", "space_group": "C2/m", "share_of_atoms": 0.333, "formation_energy_eV_per_atom": -1.377, "structure_is_by_analogy": true}, {"formula": "MnCl2", "space_group": "R-3m", "share_of_atoms": 0.25, "formation_energy_eV_per_atom": -1.635, "structure_is_from": "the Materials Project"}], "energy_above_that_mixture_meV_per_atom": 77}, "notes_on_the_results": {"notes": ["Through its 5 Cl, Mn shares an edge with 1 Mn, and corners with 3 In. Through its 6 Cl, In shares corners with 6 Mn. That count leaves out K.", "Occupations of the d shells' natural orbitals, out of 1 for each spin, with U = 1.7 eV on Mn: Mn, majority 1.00 × 4, 0.99 and minority 0.10, 0.06, 0.05, 0.03, 0.02."]}, "run_times": {"relaxation_and_ground_state": ["The learned potential PET-OMat, first guess at the structure, which DFT may not use (12 atoms): 12 s on 4 vCPUs (AMD EPYC).", "r²SCAN+U+rVV10 single point, 5 runs (12 atoms, spin-polarised): from 6 s (30 k-points, light settings) to 8 s (30 k-points) on 4 vCPUs (AMD EPYC), summing to 34 s.", "r²SCAN+U+rVV10 single point, 14 runs (spin-polarised): from 4 s (24 atoms, 15 k-points, light settings) to 15 s (24 atoms, 72 k-points) on 16 vCPUs (AMD EPYC), summing to 92 s.", "r²SCAN+U+rVV10 relaxation (12 atoms, 30 k-points, spin-polarised, 7 steps): 8 s on 16 vCPUs (AMD EPYC).", "r²SCAN+U+rVV10 single point with band energies, 2 runs (24 atoms, 72 k-points, spin-polarised): 20 s (bands at 7 k-points) and 1.8 min (bands at 80 k-points) on 16 vCPUs.", "Together these used 64 vCPU-minutes."]}}